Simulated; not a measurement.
{"formula": "TaVGe", "space_group": "P4/nmm", "property": "plasma frequency and Fermi velocity", "method": {"name": "r²SCAN", "program": "The DFT code and BoltzTraP2 26.3.1", "known_error": "In our tests on 28 metals, its plasma frequencies missed the measured ones by 13% in the median and were mostly too high, most of all in the magnets Fe and FeSn, at 1.7 and 2.6 times the measured."}, "notes": ["BoltzTraP2 interpolated the bands from 500 irreducible k-points. The sums over the Fermi surface are at 300 K, without spin–orbit coupling. The plasma frequency is Drude's, unscreened. All electrons are taken to have one mean free path λ, which isn't calculated. Correlations that make electrons heavier are left out.", "These are the figures of the magnetic order that is given, and can change much with that order."], "caution": "The crystal's structure or ground state is in some doubt; see the notes after the results.", "values": {"plasma_frequency_eV": 3.48, "rms_fermi_velocity_1e5_m_per_s": 3.93, "resistivity_times_mean_free_path_1e-16_ohm_m2": 17.0, "lowest_plasma_frequency_eV": 3.35, "highest_plasma_frequency_eV": 3.74, "resistivity_times_mean_free_path_along_best_axis_1e-16_ohm_m2": 15.5, "resistivity_times_mean_free_path_along_worst_axis_1e-16_ohm_m2": 17.8}, "structure": {"origin_choice": 2, "cell": {"a": 3.587, "c": 7.069}, "sites": [["Ta", "2c", 0.25, 0.25, 0.3632], ["V", "2a", 0.75, 0.25, 0], ["Ge", "2c", 0.25, 0.25, 0.7425]], "relaxed_in": "r²SCAN", "starting_structure": "a calculated one from the Open Quantum Materials Database"}, "ground_state": {"method": "r²SCAN", "program": "dft", "energy_above_hull_meV_per_atom": 43, "magnetic_order": "antiferromagnetic", "kind_of_order_is_decided_in_this_method": false}, "notes_on_the_results": {"notes": ["The plasma frequency is 3.35 eV in the ab plane and 3.74 along c, with a root mean square of 3.48. On their own k-mesh, these sums have 0.45 states per eV and atom at the Fermi level.", "The resistivity times λ is 17.8 × 10⁻¹⁶ Ω m² in the ab plane and 15.5 along c, with a harmonic mean of 17.0.", "The remaining notes are on the crystal's structure and ground state.", "The crystal lies 43 meV per atom above another structure of this formula, one built by analogy with a form of TaFeGe, in space group Pnma.", "The magnetic order is undecided, since the lowest states are too close to rank with confidence. Only some starts reach its moments, and DFT often gives such a metal moments that the real one lacks, so this one's may not be real."]}, "run_times": {"this_property": ["r²SCAN single point with band energies (6 atoms, 968 k-points, bands at 90 k-points, spin-polarised): 34 s on 4 vCPUs (AMD EPYC).", "r²SCAN single point with band energies, 4 runs (6 atoms, 968 k-points, spin-polarised): from 18 s (bands at 216 k-points) to 25 s (bands at 320 k-points) on 16 vCPUs (AMD EPYC), summing to 82 s.", "BoltzTraP2, band interpolation and Boltzmann transport, 3 runs (6 atoms, 8 bands): from 7 s (90 irreducible k-points) to 9 s (500 irreducible k-points) on 4 vCPUs (AMD EPYC), summing to 23 s.", "Together these used 26 vCPU-minutes."]}}